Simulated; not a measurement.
{"formula": "BiI3", "space_group": "P-31m", "property": "point defect", "of": {"defect": "interstitial Li"}, "method": {"name": "r²SCAN+rVV10 supercell at one k-point, searched from several starting structures in PBEsol, corrected for its size, and set against HSE06's band edges", "program": "VASP 6.6.1, with our DFT code for the band edges and the permittivity, and pydefect 0.10.1 for the correction"}, "notes": ["Charges from +1 to −1 were calculated, in a supercell of 48 atoms whose images lie 13.0 Å apart. There, at one mean-value k-point, away from Γ, VASP relaxed ten defect structures with PBEsol, and then, with r²SCAN+rVV10, the best at each charge that the defect held. A relaxation stops, often at its first step in the second functional, once it is predicted to gain under 4 meV more in the first or 8 meV in the second, and that gain is counted. One that runs out of steps may have up to 50 meV left. The size correction (after Kumagai and Oba) uses a static permittivity of 6.0 to 17.3 by axis.", "Only the nearest neighbours are listed, so longer bonds may be left out. In such a compound of Bi, HSE06's gap may be too wide as well as too narrow, and the levels' depths err with it. The edges' error also passes into the formation energies of charged states, and of those with a shallow or localised carrier.", "The remaining notes are on the crystal's structure and ground state.", "Without spin–orbit coupling, the gap in r²SCAN+rVV10 of a compound of Pb, Bi or Po can be far wider than the real one, as it is in PbTe and Bi₂Te₃.", "With spin–orbit coupling a gap in r²SCAN+rVV10 is usually too narrow, so it needn't be nearer the real one than the gap without."], "caution": "Some of these results are doubtful; see the notes after them.", "values": {"host_band_gap_eV": 2.88, "stable_charges": [1], "further_charges_may_be_stable": true, "transition_levels": [], "formation_energy_with_fermi_level_at_valence_band_top_eV": {"+1": -1.49}, "formation_energy_with_fermi_level_in_mid_gap_eV": -0.05, "growth_for_these_energies": {"chemical_potentials_from_elements_at_0_K_eV": {"Li": -2.12}, "in_equilibrium_with": ["elemental Bi", "solid LiBiI₄ from our own calculations"]}}, "structure": {"cell": {"a": 7.532, "c": 7.001}, "sites": [["Bi", "2c", "1/3", "2/3", 0], ["I", "6k", 0.3336, 0, 0.2572]], "relaxed_in": "r²SCAN+rVV10", "starting_structure": "a calculated one from the Materials Project"}, "ground_state": {"method": "r²SCAN+rVV10", "program": "our DFT code", "energy_above_hull_meV_per_atom": 0, "magnetic_order": "none"}, "notes_on_the_results": {"notes": ["Aligned by the mean electrostatic potential, HSE06's valence-band top lies 0.23 eV below r²SCAN+rVV10's, and its conduction-band bottom 0.10 eV above r²SCAN+rVV10's, whose gap is 2.55 eV with the supercell's settings. These values leave out spin–orbit coupling, which narrows the ground state's gap by 1.29 eV. Unless it is said below, a deep level stays put while those edges move, so its depth changes by that edge's shift.", "At a charge of +1, it has 6 I at 3.02 Å. At a charge of −1, it has 6 I at 2.93 to 3.20 Å, and one Bi atom has moved 0.9 Å off its site.", "By these energies the crystal can't form from I₂ at 1000 K and 1 bar (−1.06 eV for I), so the growth that needs the least of that gas is taken, whether or not it is the best. From its element at 0 K, whatever else that would form, it costs 2.12 eV less.", "The following capture's numbers are only for information, and aren't settled, since the energy of one of its two charges isn't. At a charge of 0 the defect can capture a hole from the valence-band top, which frees 2.24 eV. The atoms then move, by 7.9 amu^½ Å in mass-weighted distance, and give 0.69 eV to phonons, so the emission peaks at 1.55 eV. Of that relaxation, 0.16 eV is the correction for the cell's size, mostly for the ions' polarisation beyond it. The motion and its forces are only those within the cell. By the forces that set off that motion, the phonons' mean energy is 9 meV, and so the Huang–Rhys factor is 75. That makes the band 0.19 eV wide at half its height in the cold, and 0.45 eV at 300 K. The two states' parabolas cross 0.87 eV up, which is the classical barrier to capture without light. Any error in HSE06's gap passes into these energies. This capture is at the level (+1/0), 2.24 eV above the valence-band top and 0.64 eV below the conduction-band bottom. That isn't among the levels above, since the state at a charge of 0 misses being stable by 0.01 eV where it comes nearest. In that state the electron traps itself. 59% of its orbital is on one Bi, with 24% in all on two I nearby. The Bi's 6 bonds to I, of 3.07 to 3.13 Å, change by between −0.04 and +0.39 Å.", "At a charge of −1 the defect has more electrons than its kind usually holds. The extra electrons may be trapped on the host's atoms beside it, and no run shows whether they would be lower if trapped far away.", "A charge more negative than 0 would be unusual for this defect, and isn't counted. Whether a charge more negative than +1 is stable isn't known, since that turns on an energy that this method can't give.", "These numbers aren't settled, and are only for information. With the Fermi level at the valence-band top, the formation energy came out at 0.75 eV at a charge of 0 and 2.97 eV at −1. Counted from the valence-band top, the runs put the level (+1/−1) at 2.23 eV.", "With the Fermi level less than 1.49 eV above the valence-band top its energy is below zero, so it would form until it had pushed the Fermi level back."], "on_the_method": {"known_error": "This sort of defect wasn't checked systematically, but donors' levels deeper than 0.1 eV were 0.4 eV from measured ones on average, and anion vacancies' 0.6 eV; formation energies were 0.5 eV off for Schottky and Frenkel pairs, nearly all in halides, and a like calculation of neutral oxygen vacancies was 0.8 eV off."}}, "run_times": {"this_property": ["Our DFT code, r²SCAN single point, 2 runs (8 atoms): 8 s (36 k-points) and 12 s (150 k-points) on 4 vCPUs (AMD EPYC).", "Our DFT code, r²SCAN single point with band energies, 3 runs (8 atoms, 36 k-points): from 8 s (bands at 3 k-points) to 15 s (bands at 38 k-points) on 4 vCPUs (AMD EPYC), summing to 34 s.", "Our DFT code, HSE06 single point (8 atoms, 36 k-points): 43 s on 16 vCPUs (AMD EPYC).", "Our DFT code, r²SCAN single point with band energies (8 atoms, 4×4×4 k-mesh, bands at 4 k-points): 11 s on 4 vCPUs (AMD EPYC).", "Our DFT code, r²SCAN DFPT Γ-point phonons, permittivity and Born charges with their ground state (8 atoms, 4×4×4 k-mesh, further k-points of its own for the field's response): 37 s on 16 vCPUs (AMD EPYC).", "pydefect, finite-size charge corrections, 18 runs: 2 to 4 s each on 4 vCPUs, summing to 47 s.", "Its runs, timed or not, include those on the perfect crystal, and any on an element, but not those behind its hull of competing phases."]}}